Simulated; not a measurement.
{"formula": "Hf2Ta2Al3", "space_group": "P6/mmm", "property": "surface energy and work function", "of": {"face": "(0 0 0 1)", "terminations": ["Ta, with 2 Hf at 1.26 Å beneath it as cut", "3 Al, with Ta at 1.39 Å beneath it as cut"]}, "method": {"name": "r²SCAN on a slab", "program": "dft", "known_error": "In our r²SCAN tests, work functions were 0.2 eV too low on average and up to 0.7 (37 faces of 16 crystals), and five elements' mean surface energies within 21% of measurement; compounds' are untested."}, "notes": ["The surface stress is rough: in our test on one face of a metal, it went from 0.8 to 1.9 N/m with the mesh and the thickness.", "The cut breaks 25.6 Hf–Al (3.04 Å), 25.6 Ta–Al (2.95 Å) and 4.3 Ta–Ta (2.77 Å) bonds per nm², for the two new faces together.", "The slab's two sides differ, so its energy and stress are their means, and any pair of numbers is in the order of the terminations.", "The slab is bare and stoichiometric. A learned potential (PET-OMat) chose its cut and starting positions, from which r²SCAN relaxed it, with its middle held. A reconstruction may have been missed, and no other thickness was tried.", "The values leave out spin–orbit coupling."], "values": {"mean_surface_energy_J_per_m2": 2.3, "work_function_eV": [3.93, 4.48], "mean_tensile_surface_stress_averaged_over_directions_N_per_m": 2.5, "outer_atoms_move_out_from_slab_middle_A": [{"Ta": -0.09}, {"Al": -0.1}]}, "structure": {"cell": {"a": 5.205, "c": 5.289}, "sites": [["Hf", "2c", "1/3", "2/3", 0], ["Ta", "2e", 0, 0, 0.2377], ["Al", "3g", 0.5, 0, 0.5]], "relaxed_in": "r²SCAN", "starting_structure": "a calculated one, made by putting other elements into a structure from the Materials Project or the Crystallography Open Database and relaxing it with the learned potential PET-OMat", "slab": {"atoms": 21, "thickness_A": 15.9, "surface_cell": {"a": 5.2, "b": 5.2, "gamma": 120.0}}}, "ground_state": {"method": "r²SCAN", "program": "dft", "energy_above_hull_meV_per_atom": 0, "magnetic_order": "none"}, "run_times": {"this_property": ["The learned potential PET-OMat, first guess at the structure, which DFT may not use (7 atoms): 8 s on 4 vCPUs (Intel Xeon).", "The learned potential PET-OMat, screening and relaxations of candidate slabs, 3 runs (at most 112 atoms): from 53 s (1 face) to 2.6 min (12 faces) on 16 vCPUs (AMD EPYC), summing to 4.4 min.", "r²SCAN relaxation in a fixed cell, 2 runs (21 atoms, 49 k-points, cell with vacuum, 5 steps): 25 s to 2.0 min each on 4 vCPUs.", "r²SCAN relaxation in a fixed cell (42 atoms, 25 k-points, cell with vacuum, 5 steps): 88 s on 16 vCPUs (AMD EPYC).", "r²SCAN single point, 6 runs: from 9 s (7 atoms, 1,573 k-points) to 4.1 min (42 atoms, 64 k-points, cell with vacuum) on 4 vCPUs, summing to 7.4 min.", "r²SCAN relaxation in a fixed cell, 2 runs (cell with vacuum): 57 s (56 atoms, 21 k-points, 5 steps) and 61 s (28 atoms, 49 k-points, 6 steps) on 16 vCPUs (AMD EPYC).", "r²SCAN single point, 3 runs: from 47 s (14 atoms, 836 k-points) to 2.1 min (56 atoms, 44 k-points, cell with vacuum) on 16 vCPUs, summing to 3.9 min.", "r²SCAN single point (7 atoms, 2,299 k-points): 3.5 min on 4 vCPUs (Intel Xeon).", "Together these used 4.0 vCPU-hours.", "These runs were for 5 cuts of its faces together."]}}